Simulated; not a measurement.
{"formula": "CaCu2O4", "space_group": "I4_1/a", "property": "point defect", "of": {"defect": "interstitial Cu"}, "method": {"name": "r²SCAN supercell at one k-point, searched from several starting structures in PBEsol, relaxed in VASP, given its energies by single points in our DFT code, corrected for its size, and set against HSE06's band edges", "program": "VASP 6.6.1 for the supercells' structures, with our DFT code for their energies, our DFT code for the band edges and the permittivity, and pydefect 0.10.1 for the correction", "known_error": "This sort of defect wasn't checked systematically, but donors' levels deeper than 0.1 eV were 0.4 eV from measured ones on average, and anion vacancies' 0.6 eV; formation energies were 0.5 eV off for Schottky and Frenkel pairs, nearly all in halides, and a like calculation of neutral oxygen vacancies was 0.8 eV off. All those tests but the oxygen vacancies' had VASP's energies for the supercells, and not our DFT code's. The cells weren't relaxed again in our DFT code, which would usually change the energies only slightly. A capture's relaxation and emission peak are more sensitive to that."}, "notes": ["Charges from +3 to −1 were calculated, in a supercell of 84 atoms whose images lie 10.2 Å apart. There, at one mean-value k-point, away from Γ, VASP relaxed 19 defect structures with PBEsol, and then, with r²SCAN, the best at each charge that the defect held. A relaxation stops, often at its first step in the second functional, once it is predicted to gain under 4 meV more in the first or 8 meV in the second, and that gain is counted. One that runs out of steps may have up to 50 meV left. The size correction (after Kumagai and Oba) uses a static permittivity of 10.1 to 14.5 by axis.", "The remaining notes are on the crystal's structure and ground state.", "In our tests on oxides and fluorides of Cu or Ag that is beyond divalent, the gap in r²SCAN was typically 45 to 65% narrower than HSE06's, which may itself be too wide."], "caution": "Some of these results are doubtful; see the notes after them.", "structure": {"origin_choice": 2, "cell": {"a": 5.706, "c": 9.391}, "sites": [["Ca", "4a", 0, 0.25, 0.125], ["Cu", "8d", 0, 0, 0.5], ["O", "16f", 0.1423, 0.0246, 0.3257]], "relaxed_in": "r²SCAN", "starting_structure": "a calculated one from the Materials Project"}, "values": {"host_band_gap_eV": 2.27, "stable_charges": [3, 2, 1, 0], "transition_levels": [{"charges": "+3/+2", "above_valence_band_eV": 0.06, "below_conduction_band_eV": 2.21}, {"charges": "+2/+1", "above_valence_band_eV": 1.38, "below_conduction_band_eV": 0.89}, {"charges": "+1/0", "above_valence_band_eV": null, "below_conduction_band_eV": null}], "formation_energy_with_fermi_level_at_valence_band_top_eV": {"+3": -0.44, "+2": -0.38, "+1": 1.0, "0": null}, "formation_energy_with_fermi_level_in_mid_gap_eV": 1.89, "growth_for_these_energies": {"chemical_potentials_from_elements_at_0_K_eV": {"Cu": -0.7}, "in_equilibrium_with": ["solid CaCu₃O₄ from the Materials Project", "solid Ca₂CuO₃ from the Materials Project"]}, "unpaired_electrons": {"+3": 0, "+2": 1, "+1": 0, "0": null}, "capture_of_a_carrier": {"charge_before": 1, "captures": "hole", "zero_phonon_line_eV": 1.38, "relaxation_energy_eV": 0.16, "mean_phonon_energy_meV": 47, "huang_rhys_factor": null, "classical_barrier_to_nonradiative_capture_eV": null, "emission_peak_if_radiative_eV": 1.22, "emission_width_at_300_K_eV": 0.24}}, "ground_state": {"method": "r²SCAN", "program": "our DFT code", "energy_above_hull_meV_per_atom": 0, "magnetic_order": "none"}, "notes_on_the_results": {"notes": ["Aligned by the mean electrostatic potential, HSE06's valence-band top lies 0.99 eV below r²SCAN's, and its conduction-band bottom 0.36 eV above r²SCAN's, whose gap is 0.91 eV with the supercell's settings. Unless it is said below, a deep level stays put while those edges move, so its depth changes by that edge's shift.", "The formation energies and levels are from single points in our DFT code with r²SCAN, at the same k-point, on the structures that VASP relaxed: the perfect cell's and the defect's at charges of +3, +2, +1, 0 and −1. The elements' energies are our DFT code's too, as the chemical potentials are. The structures, the spins, the orbitals that decide which states count and the relaxation that follows a capture are VASP's. So are r²SCAN's own gap and band edges above.", "At a charge of 0 the electron has a wide orbital made of the band's own states, so that electron's energy is counted from the conduction-band bottom, and moves with it from r²SCAN to HSE06.", "At a charge of +3, it has 4 O at 1.86 to 1.99 Å, and one Cu atom has moved 0.7 Å away from it. At a charge of +2, with one unpaired electron and 49% of the atoms' spin on one Cu, it has 5 O at 1.85 to 2.21 Å. At a charge of +1, it has 5 O at 1.84 to 2.22 Å. At a charge of 0, with one unpaired electron, it has 4 O at 1.85 to 2.00 Å.", "By these energies the crystal can't form from O₂ at 1000 K and 1 bar (−1.10 eV for O), so the growth that needs the least of that gas is taken, whether or not it is the best. From its element at 0 K, whatever else that would form, it costs 0.70 eV less.", "At a charge of +1 the defect can capture a hole from the valence-band top, which frees 1.38 eV. The atoms then move, by 1.0 amu^½ Å in mass-weighted distance, and give 0.16 eV to phonons, so the emission peaks at 1.22 eV. Of that relaxation, 0.08 eV is the correction for the cell's size, mostly for the ions' polarisation beyond it. The motion and its forces are only those within the cell. By the forces that set off that motion, the phonons' mean energy is 47 meV. That makes the band 0.20 eV wide at half its height in the cold, and 0.24 eV at 300 K. The classical barrier to capture and the Huang–Rhys factor are too sensitive to the small forces that were left on the initial structure to be given. Any error in HSE06's gap passes into these energies. Stiff modes rule the phonons' mean energy, so a Huang–Rhys factor made from it would be a lower bound. This isn't the light of a transition within Cu's own d or f shells, which wasn't calculated. In our tests in GaN, this method's emission peaks were 0.15 to 0.9 eV too low.", "Where Cu has a partly filled d or f shell, its levels are less sure, since r²SCAN misplaces such a shell. That near the valence-band top, and at so high a charge, (+3/+2) may not lie in the gap at all, given the error of the correction for the cell's size.", "With the Fermi level at the valence-band top, the formation energy is 6.26 eV at a charge of −1. By these runs that charge is never stable, and in a larger cell the defect may not keep it.", "With the Fermi level near enough to the valence-band top its energy is below zero, so it would form until it had pushed the Fermi level back.", "The level (+1/0) is probably shallow, since nearly all of its depth is the correction for the cell's size. The size correction reaches 1.8 eV, so the energy at a charge of +3 is less sure. The level (+3/+2) lies inside r²SCAN's own valence band, and would leave the gap if it moved with that edge to HSE06's. Each charge's spin was chosen at a k-point that splits degenerate levels, and in PBEsol unless another came close there, so a higher one may be the true one. Only its likeliest places were calculated, so a lower one may have been missed. Only the nearest neighbours are listed, so longer bonds may be left out.", "At some charges this defect may be lower with a carrier that traps itself beside it, since such a trap wasn't sought at every charge. So the values that this is likeliest to change aren't given, and the others are for the structures that were found.", "The remaining notes are on the crystal's structure and ground state.", "Learned potentials relaxed some other structures of this formula and put them higher, and DFT didn't calculate them, so one may still be lower."]}, "run_times": {"this_property": ["Our DFT code, r²SCAN single point, 7 runs: from 4 s (14 atoms, 4×4×4 k-mesh) to 2.8 min (85 atoms, 1 k-point, spin-polarised, charged cell) on 4 vCPUs, summing to 10 min.", "Our DFT code, HSE06 single point with band energies (14 atoms, 5×5×5 k-mesh, bands at 2 k-points): 71 s on 16 vCPUs (AMD EPYC).", "Our DFT code, r²SCAN single point with band energies (14 atoms, 5×5×5 k-mesh, bands at 4 k-points): 27 s on 4 vCPUs (AMD EPYC 7571).", "Our DFT code, r²SCAN DFPT Γ-point phonons, permittivity and Born charges with their ground state (14 atoms, 144 k-points, further k-points of its own for the field's response): 92 s on 16 vCPUs (AMD EPYC).", "pydefect, finite-size charge corrections, 22 runs: 2 to 4 s each on 4 vCPUs (AMD EPYC), summing to 55 s.", "Its runs, timed or not, include those on the perfect crystal, and any on an element, but not those behind its hull of competing phases."]}}